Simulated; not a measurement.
{"formula": "K5CuTeS2", "space_group": "P4/mmm", "property": "band gap", "method": {"name": "HSE06, without phonons or spin–orbit coupling, but for the values that name the coupling", "program": "dft", "known_error": "In our tests on 80 compounds of Cu or Ag, HSE06 missed the measured gap by 0.35 eV on average, and was usually too narrow."}, "notes": ["The change that spin–orbit coupling makes to the gap is from HSE06 made self-consistent with it."], "values": {"band_gap_eV": 2.61, "gap_type": "indirect", "valence_top_at": "Z", "conduction_bottom_at": "Γ", "least_direct_gap_eV": 2.73, "least_direct_gap_at": "Γ", "band_gap_with_spin_orbit_eV": 2.5, "least_direct_gap_with_spin_orbit_eV": 2.66}, "structure": {"cell": {"a": 5.939, "c": 10.17}, "sites": [["K", "1a", 0, 0, 0], ["K", "4i", 0, 0.5, 0.2366], ["Cu", "1b", 0, 0, 0.5], ["Te", "1c", 0.5, 0.5, 0], ["S", "2g", 0, 0, 0.2933]], "relaxed_in": "r²SCAN+rVV10", "starting_structure": "a calculated one from the Alexandria database"}, "ground_state": {"method": "r²SCAN+rVV10", "program": "dft", "energy_above_hull_meV_per_atom": 85, "band_gap_eV": 1.78, "band_gap_with_spin_orbit_eV": 1.72, "magnetic_order": "none"}, "run_times": {"this_property": ["HSE06 single point, 2 runs (9 atoms): 4 s (18 k-points) and 12 s (32 k-points) on 16 vCPUs.", "HSE06+SOC single point (9 atoms, 18 k-points): 44 s on 16 vCPUs (Intel Xeon).", "Together these used 16 vCPU-minutes."]}}